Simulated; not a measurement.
{"step": "MoOBr3* → MoBr3* + O*", "face": "β-Mo₂N(001)", "about": "Part of a network of reactions for the thermal atomic layer deposition of Mo2N on itself. The slab was cut from the crystal at rev-vdW-DF2's lattice (a = 4.244, c = 7.987 Å), and is 10.3 Å thick, with its lowest 67% of atoms held and Mo and N outermost. In rev-vdW-DF2 it had the lowest surface energy of 12 endings with the film's own formula, of 8 low-index faces that aren't polar, each in its smallest cell. In rev-vdW-DF2's tests of this slab with Cl, CO and an adatom, a finer k-mesh than the energies' moved an energy of adsorption by up to 0.03 eV (1.3%), a wider cell (where the site was the same) by 0.01 eV (0.4%), and more held layers by 0.01 eV (0.6%), where the percentages are of those energies' mean size. In rev-vdW-DF2 3.5% of the bulk crystal's phonon modes are imaginary, down to 125i cm⁻¹, so it may distort, though this slab didn't. By that functional's static energies this ending would take up more N wherever the film is stable, so a lone fragment here binds to a face that would probably be partly covered. Vibrations are taken on a rigid slab, so by the reduced mass the stretch of a bond to one of its N, other than H's, can be a quarter or more too low. The film is taken to be this form of the crystal, though it may grow in another, or be amorphous.", "method": "Plane-wave PAW DFT in our DFT code. rev-vdW-DF2 made the structures and vibrations, from starts that learned potentials proposed, and r²SCAN+rVV10, optB88-vdW and RPBE are single points on those structures. optB88-vdW is close kin to rev-vdW-DF2, so their agreement shows little, and RPBE has no dispersion, so it binds large fragments too weakly. A star marks what is adsorbed. Each fragment is alone in its cell on a clean face, where a film that grows is crowded and rough. Energies are electronic, with no zero-point energy unless they say so. The slab is Mo72N36, with its lowest 72 atoms held, in a cell of 1.08 nm² by 25 Å, with a dipole correction. Its k-mesh is 2×2 shifted for structures and 3×3 shifted for energies, which are extrapolated from a Gaussian smearing of 0.2 eV. Each energy had a search for lower electronic states. rev-vdW-DF2's also tested for a magnet, and the other methods have spin only where it found one. Wavenumbers are with the slab held still, so by the reduced mass the stretch of a bond to one of its atoms is too low, by up to about half where that atom is much the lighter. Reactants and products are each at their lowest found, and apart, from runs that aren't among those timed here. Atoms count as bonded within 1.22 times the sum of their covalent radii plus 0.1 Å, and hollows of different stacking aren't told apart.", "search": "The learned potential PET-MAD began 18 scans and 40 guesses with the bonds half made, and refined the lowest, which it also tried at 24 other places. Another learned potential climbed from 32 copies of the lowest tops. DFT tried 4 of the lowest paths, and a lower one may exist. Moves between sites and conformers are taken to be faster than the step. One calculator jumped between all these structures, which is the likely cause of any warning on its trajectory's energy.", "known_errors": ["Against 15 barriers of small molecules on Ru, Rh, Ir and NiAl, derived from measurements (three are those of functionals that match molecular beams, one of them RPBE), the mean absolute error was 0.41 eV (46% of the mean size) in rev-vdW-DF2, 0.50 (55%) in r²SCAN+rVV10, 0.35 (39%) in optB88-vdW and 0.16 (18%) in RPBE. On average rev-vdW-DF2 put the 7 from the gas 0.56 eV (77%) too low, the 5 splittings on the surface 0.29 eV (31%) too low and the 3 recombinations 0.28 eV (22%) too high. In rev-vdW-DF2, 29 differences between them of over 0.2 eV (0.87 on average) were 58% off, and 86% had the right sign. So rev-vdW-DF2 missed our pass mark (0.2 eV and 25%, with differences under 50% off and 85% right in sign). RPBE met it. Trends between faces are barely tested. No measured case had a halogen, a precursor or a large ligand, or was on Mo or a silicide.", "In all 26 whole reactions that were checked against tabulated enthalpies (of metal halides, carbonyls and RuO₄), all four methods put the way from the gaseous precursor to the film too far uphill, by a mean 1.6 to 1.9 eV a molecule (47% to 57% of the mean size). Their spread doesn't show this error, and how it's shared among the steps is unknown.", "A random 162 steps were searched again on PET-MAD alone, about three times as hard and from another seed. In rev-vdW-DF2 its top was over 0.1 eV lower (about 14% of a typical barrier) in 24, and that much higher in 11. Only 10 of the lower ones were converged saddles that lead to the products, and those were at most 0.5 eV lower.", "As a test of the program alone, VASP made r²SCAN+rVV10 single points on the same structures for 1099 steps of smaller fragments without spin. Its barriers differed from our DFT code's by a mean 0.004 eV (0.6% of their mean size), and by at most 0.03."], "outcome": "The top is a saddle that was converged on DFT's forces, with a negative curvature along its mode. DFT relaxations from its two sides gave the structures before and after it. Those could stop at 0.05 eV/Å, so either may be a shelf and no true minimum.", "top_above_the_reactants_eV": {"rev-vdW-DF2": 1.39, "r²SCAN+rVV10": 1.37, "optB88-vdW": 1.33, "RPBE": 1.65, "range": "0.32 eV, 22% of their mean size (0.06 eV without RPBE)"}, "rates": {"about": "By transition-state theory, at kT/h over the highest in free energy of the top and the two sides, with no tunnelling, diffusion or count of equivalent paths. Where two fragments meet, a constant is per site, and is to be multiplied by both coverages. The adsorbate's atoms vibrate harmonically on a rigid slab, with imaginary modes and those under 50 cm⁻¹ raised to that, which understates the entropy of what is loosely bound.", "°C": [200, 300, 400], "forward": {"rev-vdW-DF2_zero_point_change_to_the_top_eV": -0.04, "rev-vdW-DF2_prefactor_over_the_top_at_300_°C_per_s": "1.3e+13", "log10_rate_constant_per_s": {"rev-vdW-DF2": [-1.4, 1.2, 3.0], "r²SCAN+rVV10": [-1.1, 1.4, 3.2], "optB88-vdW": [-0.7, 1.8, 3.5], "RPBE": [-4.1, -1.1, 1.1], "range": [3.4, 2.9, 2.4], "range_without_RPBE": [0.7, 0.6, 0.5]}}}, "in_rev-vdW-DF2": {"apart": {"MoOBr3*": "Mo to 4 Mo; Br to 1 Mo (×3); O to 1 Mo", "O*": "O to 3 Mo"}, "along_the_path": {"before": {"eV_against_the_top_on_the_structures_mesh": -0.41, "parting_Mo1–O5_Å": 2.07, "bonded": "Mo to 4 Mo and 1 N; Br to 2 Mo (×2); Br to 1 Mo; O to 2 Mo"}, "top": {"eV_against_the_top_on_the_structures_mesh": 0.0, "parting_Mo1–O5_Å": 2.8, "bonded": "Mo to 3 Mo and 1 N; Br to 1 Mo (×2); Br to 2 Mo; O to 2 Mo"}, "after": {"eV_against_the_top_on_the_structures_mesh": -0.29, "parting_Mo1–O5_Å": 3.66, "bonded": "Mo to 3 Mo and 1 N; Br to 1 Mo (×2); Br to 2 Mo; O to 3 Mo"}}, "at_the_top": {"bonds_to_the_slab_Å": {"Mo1–N(s)": [2.07], "Mo1–Mo(s)": [2.26, 2.89, 3.17], "Br2–Mo(s)": [2.67], "Br3–Mo(s)": [2.77, 2.9], "Br4–Mo(s)": [2.64], "O5–Mo(s)": [1.96, 2.09]}, "own_bonds_Å": {"Mo1–Br2": 2.86, "Mo1–Br3": 2.71, "Mo1–Br4": 2.66}, "bader_charge_e": -1.66, "bader_charges_e": {"Mo1": 0.89, "Br2": -0.5, "Br3": -0.52, "Br4": -0.52, "O5": -1.01}, "work_function_eV": {"clean": 4.15, "with_it": 4.55}, "d_band_centre_of_the_bonded_atoms_when_clean_eV": -0.31, "largest_move_of_a_slab_atom_Å": 0.28, "wavenumbers_cm-1": "115i 43 65 70 79 95 110 116 125 143 148 201 222 267 525", "structure_Å": "Mo1 0.00 0.00 1.49; Br2 -0.26 2.76 2.19; Br3 -2.61 -0.51 1.97; Br4 2.48 0.43 2.35; O5 0.82 -2.65 1.15; Mo(s) -0.66 1.00 -0.43; N(s) 0.99 -0.58 -0.23; Mo(s) 2.47 0.97 -0.23; Mo(s) -0.57 -2.29 -0.19; Mo(s) -0.54 3.87 -0.22; Mo(s) -3.56 -2.04 -0.30; Mo(s) -3.63 0.78 -0.26; Mo(s) 2.30 -2.20 -0.27"}}, "notes": ["MoBr3* has no energy, as it relaxed to MoBr2* + Br*."], "run_times": ["a search for a fragment's poses with the learned potential PET-MAD (113 atoms): 702 s on 16 vCPUs (AMD EPYC).", "a search for a step's saddles with the learned potential PET-MAD (113 atoms): 1,941 s on 16 vCPUs (Intel Xeon).", "rev-vdW-DF2 search for a saddle and its ends in our DFT code, with the learned potential PET-MAD choosing the steps, 2 runs (113 atoms): 576 to 5,914 s each on 16 vCPUs (AMD EPYC, Intel Xeon).", "rev-vdW-DF2 relaxation of a slab in our DFT code (108 atoms): 56 s on 16 vCPUs (AMD EPYC).", "rev-vdW-DF2 single point on a slab in our DFT code, with a search for lower electronic states, 3 runs (108 to 113 atoms): 35 to 651 s each on 16 vCPUs (AMD EPYC, Intel Xeon).", "r²SCAN+rVV10 single point on a slab in our DFT code, with a search for lower electronic states, 2 runs (108 to 113 atoms): 332 to 463 s each on 16 vCPUs (AMD EPYC, Intel Xeon).", "optB88-vdW single point on a slab in our DFT code, with a search for lower electronic states, 2 runs (108 to 113 atoms): 75 to 247 s each on 16 vCPUs (AMD EPYC, Intel Xeon).", "RPBE single point on a slab in our DFT code, with a search for lower electronic states, 2 runs (108 to 113 atoms): 49 to 180 s each on 16 vCPUs (AMD EPYC, Intel Xeon).", "searches for saddles and their ends with a learned potential, and not DFT (113 atoms): 26 s on one shared H100.", "rev-vdW-DF2 force constants of an adsorbate by finite differences in our DFT code (113 atoms): 901 s on 16 vCPUs (Intel Xeon)."]}